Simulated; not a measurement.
{"formula": "CaFeOSe", "space_group": "Pnma", "property": "altermagnetism and spin splitting", "method": {"name": "r²SCAN", "program": "dft", "known_error": "Its classing of a given order agreed with a second analysis for all 137 antiferromagnets in our tests, so it is as sure as the calculated order and structure."}, "notes": ["In the calculated order, spins are opposed in all of the Fe–Fe pairs at 3.15 Å and in none at 3.91 Å. The real crystal's pattern can be another.", "The remaining notes are on the crystal's structure and ground state.", "r²SCAN can choose the wrong magnetic order, or give one to a crystal that really has none.", "r²SCAN puts the magnetic metals Cr, Fe and Co too low in energy beside many of their compounds, so this crystal's energy above the hull may be too high."], "caution": "The crystal's structure or ground state is in some doubt; see the notes after the results.", "structure": {"cell": {"a": 5.897, "b": 3.91, "c": 13.034}, "sites": [["Ca", "4c", 0.2467, 0.25, 0.0818], ["Fe", "4c", 0.1137, 0.25, 0.7928], ["O", "4c", 0.2995, 0.25, 0.6751], ["Se", "4c", 0.2432, 0.25, 0.4029]], "relaxed_in": "r²SCAN", "starting_structure": "a calculated one from the Materials Project"}, "values": {"is_altermagnet": false, "largest_spin_moment_within_a_sphere_μB": 3.03, "best_other_order_less_best_altermagnet_meV_per_magnetic_atom": -1.7}, "measured": ["Measured on CaFeSeO (Cmc21): ordered moment 3.52 μB (for Fe, 5 K, powder neutron diffraction)."], "ground_state": {"method": "r²SCAN", "program": "dft", "energy_above_hull_meV_per_atom": 45, "magnetic_order": "antiferromagnetic"}, "notes_on_the_results": {"notes": ["It isn't an altermagnet, since an inversion takes one spin's atoms to the other's, which makes the two spins' bands the same at every k-point. Of the orders that were searched, the best altermagnet lies 1.7 meV per Fe higher. That compares the best order of each sort on the structure and k-points of the search's rougher runs, and so leaves out what each gains by relaxing.", "The remaining notes are on the crystal's structure and ground state.", "Without a U, the gap in r²SCAN of a compound with moments on an open d shell can be several times too narrow."]}}